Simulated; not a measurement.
{"formula": "CrFe2Ni9", "space_group": "P4/mmm", "property": "orbital make-up of the electronic states", "method": {"name": "r²SCAN, with Löwdin's projections of the states", "program": "our DFT code", "known_error": "In our tests on 61 crystals, our DFT code and VASP agreed within 0.05 eV on a centre and 1 point on a share nine times in ten, but another choice of orbitals often changes a share by 10 to 60% of itself, and typically moves a centre by 0.1 eV, or by 0.3 for an early metal's d and 0.7 for a metal's p."}, "notes": ["Our DFT code projects the states on free atoms' orbitals, made orthogonal by Löwdin's method, and our own script averages over energy, so counts and shares are approximate.", "A shell's centre is the mean energy of the middle 80% of its filled states, over all its element's atoms, and its marks are the means around their 10% and 90% points. Its count includes its share of the bonds, so a formally empty shell has one too.", "Energies are from the Fermi level, and states are counted down to −12 eV, or −17 for Cr 3d. A shell may have gaps between its marks, so its centre is a mean and needn't be a level. Weight in a distant band can pull a mark far out, and the centre too.", "Densities of states are of both spins, and are converged to about 5%, except beside narrow peaks and in dips. Those at the Fermi level are averaged over about 0.1 eV, so beside a steep edge they take in its tail.", "The rest of the states lies in shells that aren't named, such as most elements' outer s, or in no orbital, as between the atoms. Most metals' empty p shells aren't projected on, so their neighbours' counts and shares take in part of that weight.", "The remaining notes are on the crystal's structure and ground state.", "r²SCAN puts the magnetic metals Cr, Fe and Co too low in energy beside many of their compounds, so one that has been made can seem unstable, most of all where that element is among its competing phases.", "r²SCAN can give a metal moments that are too large, or that the real one lacks, and can choose the wrong order."], "values": {"filled_shells": {"Cr 3d": {"electrons_per_atom": 5.2, "centre_eV": -1.88, "lower_mark_eV": -4.5, "upper_mark_eV": -0.2}, "Fe 3d": {"electrons_per_atom": 6.6, "centre_eV": -3.77, "lower_mark_eV": -5.5, "upper_mark_eV": -1.4}, "Ni 3d": {"electrons_per_atom": 8.8, "centre_eV": -2.39, "lower_mark_eV": -4.3, "upper_mark_eV": -1.0}}, "states_at_the_fermi_level_per_eV_per_atom": 0.79, "mean_states_per_eV_per_atom_in_ranges_from_the_fermi_level": {"−1.5 to 0 eV": 1.43, "−0.3 to 0 eV": 0.76, "0 to 0.3 eV": 0.77, "0 to 1.5 eV": 0.84}, "shares_at_the_fermi_level_percent": {"Ni 3d": 61, "Cr 3d": 26, "Fe 3d": 4, "the rest": 10}, "states_at_the_fermi_level_per_eV_per_atom_of_its_element": {"Cr 3d": 2.44, "Fe 3d": 0.18, "Ni 3d": 0.64}}, "structure": {"cell": {"a": 3.527, "c": 10.562}, "sites": [["Cr", "1a", 0, 0, 0], ["Fe", "2g", 0, 0, 0.3336], ["Ni", "1c", 0.5, 0.5, 0], ["Ni", "2e", 0, 0.5, 0.5], ["Ni", "2h", 0.5, 0.5, 0.3352], ["Ni", "4i", 0, 0.5, 0.1708]], "relaxed_in": "r²SCAN", "starting_structure": "a calculated one from the Alexandria database"}, "ground_state": {"method": "r²SCAN", "program": "our DFT code", "energy_above_hull_meV_per_atom": 11, "magnetic_order": "ferromagnetic"}, "notes_on_the_results": {"notes": ["Within 1.5 eV of the Fermi level the density of states, per eV and atom and averaged over about 0.1 eV, is highest (2.94) at the lower end of that range. Within 1.5 eV of the Fermi level it is lowest (0.56) at +0.40 eV."]}, "run_times": {"this_property": ["Our DFT code, r²SCAN single point with density of states (12 atoms, 400 k-points, 2,527-point k-mesh for the density of states, spin-polarised): 67 s on 16 vCPUs (AMD EPYC)."]}}